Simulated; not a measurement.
{"formula": "Ti3PtO", "space_group": "Cmcm", "property": "Bader charges", "method": {"name": "r²SCAN, with Bader's analysis of the density", "program": "our DFT code", "known_error": "In our tests on over 100 crystals, our DFT code's and VASP's mean charges of an element differed by 0.01 e in the median, and by about 0.3 e at most, in perchlorates, where our DFT code's match a calculation with all the electrons."}, "notes": ["Sites are numbered by element in the order of the structure's list, and are given only where an element's atoms differ by 0.05 e or more.", "A Bader charge is not an oxidation state: in a salt it's usually smaller, and in an alloy it also counts how the atoms share the space.", "Our own script averages the atoms' charges, and gives any maximum of the density on a bond between two like atoms of a non-metal or metalloid to those atoms.", "Electrons between the atoms, as in an electride, count as an atom's unless the density has a maximum there.", "The values leave out spin–orbit coupling."], "caution": "The crystal's structure or ground state is in some doubt; see the notes after the results.", "values": {"mean_charges_e": {"Ti": 1.3, "Pt": -2.37, "O": -1.52}, "charges_of_unlike_sites_e": {"Ti1": 1.16, "Ti2": 1.37}, "mean_basin_volumes_Å3": {"Ti": 10.7, "Pt": 26.0, "O": 10.1}}, "structure": {"cell": {"a": 3.1, "b": 10.613, "c": 8.311}, "sites": [["Ti", "4c", 0, 0.0436, 0.25], ["Ti", "8f", 0, 0.3723, 0.0488], ["Pt", "4c", 0, 0.7502, 0.25], ["O", "4a", 0, 0, 0]], "relaxed_in": "r²SCAN", "starting_structure": "a calculated one from the Open Quantum Materials Database"}, "ground_state": {"method": "r²SCAN", "program": "our DFT code", "energy_above_hull_meV_per_atom": 25, "magnetic_order": "none"}, "notes_on_the_results": {"notes": ["The remaining notes are on the crystal's structure and ground state.", "The crystal lies 25 meV per atom above another structure of this formula, one built by analogy in space group I4/mcm."]}, "run_times": {"this_property": ["Our DFT code, r²SCAN single point with Bader charges (10 atoms, 648 k-points): 51 s on 4 vCPUs (Intel Xeon)."]}}